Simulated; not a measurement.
{"formula": "Li2VSiO5", "space_group": "P4/nmm", "property": "Bader charges", "method": {"name": "r²SCAN+U (U = 1 eV on V), with Bader's analysis of the density", "program": "our DFT code", "known_error": "In our tests on over 100 crystals, our DFT code's and VASP's mean charges of an element differed by 0.01 e in the median, and by about 0.3 e at most, in perchlorates, where our DFT code's match a calculation with all the electrons."}, "notes": ["Sites are numbered by element in the order of the structure's list, and are given only where an element's atoms differ by 0.05 e or more.", "A Bader charge is not an oxidation state: in a salt it's usually smaller, and in an alloy it also counts how the atoms share the space.", "Our own script averages the atoms' charges, and gives any maximum of the density on a bond between two like atoms of a non-metal or metalloid to those atoms.", "The remaining notes are on the crystal's structure and ground state.", "r²SCAN+U can choose the wrong magnetic order, or give one to a crystal that really has none.", "A U can give moments to a compound with one d electron that really has none, as it does the metal SrVO₃, and VO₂, whose ions really pair."], "values": {"mean_charges_e": {"Li": 0.91, "V": 2.16, "Si": 3.31, "O": -1.46}, "charges_of_unlike_sites_e": {"O1": -1.07, "O2": -1.56}, "mean_basin_volumes_Å3": {"Li": 3.1, "V": 7.5, "Si": 2.8, "O": 14.6}}, "structure": {"origin_choice": 2, "cell": {"a": 6.339, "c": 4.455}, "sites": [["Li", "4d", 0, 0, 0], ["V", "2c", 0.25, 0.25, 0.4164], ["Si", "2b", 0.75, 0.25, 0.5], ["O", "2c", 0.25, 0.25, 0.784], ["O", "8i", 0.25, 0.5438, 0.2814]], "relaxed_in": "r²SCAN+U (U = 1 eV on V)", "starting_structure": "a measured one from the Crystallography Open Database"}, "ground_state": {"method": "r²SCAN+U", "program": "our DFT code", "energy_above_hull_meV_per_atom": 0, "magnetic_order": "antiferromagnetic"}, "run_times": {"this_property": ["Our DFT code, r²SCAN+U single point with Bader charges (36 atoms, 108 k-points, spin-polarised): 34 s on 16 vCPUs (AMD EPYC)."]}}